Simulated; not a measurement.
{"formula": "CrNb3(PO4)6", "space_group": "R3", "property": "orbital make-up of the electronic states", "method": {"name": "r²SCAN+U (U = 1 eV on Cr), with Löwdin's projections of the states", "program": "our DFT code", "known_error": "In our tests on eleven compounds of Cr to Ni, VASP's U, which acts on other orbitals than our DFT code's, gave the d states 1 to 9 points more of the valence edge, in one made the lowest empty state another band's, and moved the d states' centre up by up to 0.4 eV and the anion's p down by up to 0.6 in the five where those were compared, while another choice of orbitals often changes a share by 10 to 60% of itself."}, "notes": ["Our DFT code projects the states on free atoms' orbitals, made orthogonal by Löwdin's method, and our own script averages over energy, so counts and shares are approximate.", "A shell's centre is the mean energy of the middle 80% of its filled states, over all its element's atoms, and its marks are the means around their 10% and 90% points. Its count includes its share of the bonds, so a formally empty shell has one too.", "What a shell has below the lowest energy that is counted, as in the 2s bands of N, O and F, is left out, so its count can be short.", "Energies are from the valence-band top, and states are counted down to −12 eV. A shell may have gaps between its marks, so its centre is a mean and needn't be a level. Weight in a distant band can pull a mark far out, and the centre too.", "The U lowers the filled states of the shell that it acts on and raises the empty ones, so these figures depend on its size.", "The shares of the highest filled and the lowest empty state are means over any states that are degenerate with them. Those within 0.3 eV can differ, since a flatter band nearby can outweigh that state.", "The rest of the states lies in shells that aren't named, such as most elements' outer s, or in no orbital, as between the atoms. Most metals' empty p shells aren't projected on, so their neighbours' counts and shares take in part of that weight.", "The remaining notes are on the crystal's structure and ground state.", "In our tests on oxides, the gap in r²SCAN with a U missed measured ones by 0.5 eV on average, and was about as often too wide as too narrow.", "r²SCAN+U can choose the wrong magnetic order, or give one to a crystal that really has none."], "caution": "The crystal's structure or ground state is in some doubt; see the notes after the results.", "structure": {"cell": {"a": 8.615, "c": 22.204}, "sites": [["Cr", "3a", 0, 0, 0.0013], ["Nb", "3a", 0, 0, 0.2176], ["Nb", "3a", 0, 0, 0.4991], ["Nb", "3a", 0, 0, 0.715], ["P", "9b", 0.0042, 0.2789, 0.1051], ["P", "9b", 0.0084, 0.7183, 0.6083], ["O", "9b", 0.0159, 0.824, 0.5513], ["O", "9b", 0.048, 0.2106, 0.7622], ["O", "9b", 0.013, 0.8199, 0.2661], ["O", "9b", 0.0558, 0.2088, 0.0518], ["O", "9b", 0.1535, 0.4739, 0.1165], ["O", "9b", 0.1609, 0.4731, 0.83], ["O", "9b", 0.1736, 0.709, 0.3286], ["O", "9b", 0.1812, 0.7209, 0.6161]], "relaxed_in": "r²SCAN+U (U = 1 eV on Cr)", "starting_structure": "a calculated one from the Materials Project"}, "values": {"filled_shells": {"Cr 3d": {"electrons_per_atom": 4.0, "centre_eV": -1.97, "lower_mark_eV": -5.8, "upper_mark_eV": 0.0}, "Nb 4d": {"electrons_per_atom": 2.5, "centre_eV": -5.41, "lower_mark_eV": -9.1, "upper_mark_eV": -2.6}, "P 3p": {"electrons_per_atom": 1.0, "centre_eV": -5.92, "lower_mark_eV": -7.7, "upper_mark_eV": -2.8}, "O 2p": {"electrons_per_atom": 5.0, "centre_eV": -3.71, "lower_mark_eV": -7.4, "upper_mark_eV": -1.2}}, "shares_within_0.3_eV_of_the_valence_band_top_percent": {"Cr 3d": 56, "O 2p": 37, "P 3p": 2, "Nb 4d": 1, "the rest": 4}, "shares_within_0.3_eV_of_the_conduction_band_bottom_percent": {"Nb 4d": 69, "O 2p": 19, "P 3p": 5, "Cr 3d": 1, "the rest": 7}, "shares_of_the_highest_filled_state_percent": {"Cr 3d": 55, "O 2p": 40, "P 3p": 2, "Nb 4d": 1, "the rest": 3}, "shares_of_the_lowest_empty_state_percent": {"Nb 4d": 70, "O 2p": 17, "P 3p": 6, "the rest": 7}, "other_spins_edge_below_the_valence_band_top_eV": 0.8, "other_spins_edge_above_the_conduction_band_bottom_eV": 0.01, "top_and_bottom_have_opposite_spins": false}, "ground_state": {"method": "r²SCAN+U", "program": "our DFT code", "energy_above_hull_meV_per_atom": 0, "magnetic_order": "ferromagnetic", "kind_of_order_is_decided_in_this_method": false}, "notes_on_the_results": {"notes": ["The remaining notes are on the crystal's structure and ground state.", "The magnetic order is undecided, since the lowest states are too close to rank with confidence. The spins lie 8.6 Å or more apart and hardly couple, so they would be paramagnetic at all but the lowest temperatures."]}, "run_times": {"this_property": ["Our DFT code, r²SCAN+U single point with density of states (34 atoms, 4×4×4 k-mesh, 8×8×8 k-mesh for the density of states, spin-polarised): 3.7 min on 16 vCPUs (AMD EPYC)."]}}